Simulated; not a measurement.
{"formula": "HfNb8", "space_group": "C2/m", "property": "electric field gradients and quadrupole couplings", "method": {"name": "r²SCAN", "program": "dft", "known_error": "In our tests on 74 crystals, 83 quadrupole couplings of various elements lay typically 10% from the measured ones, and within 25% four times in five, though small ones can be far off."}, "notes": ["The gradients are for atoms at rest. Vzz is the tensor's principal value of largest size. A coupling is the size of eQVzz/h, for the isotope's tabulated quadrupole moment Q (Stone, IAEA, INDC(NDS)-0833, 2021). A site's number counts its element's sites in the structure's order.", "Spin–orbit coupling is left out, which can move the gradients at and beside Hf. In our tests it moved some heavy elements' by next to nothing, and Bi's in Bi₂Se₃ by over half."], "caution": "Some of these results are doubtful; see the notes after them.", "values": {"sites": {"Hf": {"Vzz_1e21_V_per_m2": -4.06, "asymmetry": 0.82, "isotope": "177Hf", "quadrupole_coupling_size_MHz": 331, "highest_NQR_line_MHz": 65.9}, "Nb1": {"Vzz_1e21_V_per_m2": 0.94, "asymmetry": 0.44, "Vzz_axis": "at 61° to its shortest bond (to Nb)", "isotope": "93Nb", "quadrupole_coupling_size_MHz": 7.26, "highest_NQR_line_MHz": 1.19}, "Nb2": {"Vzz_1e21_V_per_m2": 2.45, "asymmetry": 0.1, "Vzz_axis": "at 37° to its shortest bond (to Nb)", "isotope": "93Nb", "quadrupole_coupling_size_MHz": 19.0, "highest_NQR_line_MHz": 3.16}, "Nb3": {"Vzz_1e21_V_per_m2": 1.28, "asymmetry": 0.23, "Vzz_axis": "at 36° to its shortest bond (to Nb)", "isotope": "93Nb", "quadrupole_coupling_size_MHz": 9.9, "highest_NQR_line_MHz": 1.64}, "Nb4": {"Vzz_1e21_V_per_m2": -1.64, "asymmetry": 0.41, "Vzz_axis": "at 76° to its shortest bond (to Nb)", "isotope": "93Nb", "quadrupole_coupling_size_MHz": 12.7, "highest_NQR_line_MHz": 2.08}}}, "structure": {"cell": {"a": 10.522, "b": 3.324, "c": 10.025, "beta": 108.67}, "sites": [["Hf", "2a", 0, 0, 0], ["Nb", "4i", 0.002, 0, 0.3317], ["Nb", "4i", 0.325, 0, 0.1159], ["Nb", "4i", 0.3273, 0, 0.7663], ["Nb", "4i", 0.3372, 0, 0.4469]], "relaxed_in": "r²SCAN", "starting_structure": "a guess, made by putting other elements into another crystal's structure, and relaxing or resizing it with learned potentials"}, "ground_state": {"method": "r²SCAN", "program": "dft", "energy_above_hull_meV_per_atom": 20, "magnetic_order": "none"}, "notes_on_the_results": {"notes": ["At Nb1, a coarser mesh of k-points changes the gradient by 5%.", "By Löwdin's projections, Nb2's d orbitals hold 4.37 electrons, and dxy + dx²−y² − (dxz + dyz)/2 − dz² is 0.00, with z along the axis of Vzz; Nb3's d orbitals hold 4.40 electrons, and dxy + dx²−y² − (dxz + dyz)/2 − dz² is +0.03, with z along the axis of Vzz; Nb4's d orbitals hold 4.32 electrons, and dxy + dx²−y² − (dxz + dyz)/2 − dz² is +0.04, with z along the axis of Vzz. These counts move charge from anions to cations, so they compare only between sites with like neighbours, and to about 0.03 electron. A positive imbalance makes Vzz more positive, but uneven p orbitals, which aren't counted, often outweigh it.", "At Hf, a coarser mesh of k-points may change the gradient by up to a quarter, or by 0.04 × 10²¹ V/m² where it is small.", "Where the asymmetry is near 1, Vzz's sign and axis say little."]}, "run_times": {"this_property": ["r²SCAN single point with electric field gradients, 2 runs (9 atoms): 21 s (1,152 k-points) and 43 s (2,520 k-points) on 16 vCPUs (AMD EPYC).", "r²SCAN single point (9 atoms, 540 k-points): 18 s on 16 vCPUs (AMD EPYC).", "Together these used 22 vCPU-minutes."]}}